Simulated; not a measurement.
{"formula": "In2SeS2", "space_group": "I4_1md", "property": "surface energy and band edges", "of": {"face": "(1 1 0)", "termination": "In, with half a plane of S at 0.08 Å and Se at 1.38 Å beneath it as cut"}, "method": {"name": "r²SCAN+rVV10 on a slab, with HSE06 for the band edges that are marked so", "program": "dft", "known_error": "In our tests on ten faces, ionisation energies were on average 0.4 eV off in HSE06 and 0.8 in r²SCAN, and up to 1.1 and 1.7 too low (MgO), and seven faces' affinities 0.3 and 0.4 eV off on average, and up to 0.9 and 1.2; the surface energy is untested."}, "notes": ["The cut isn't flat, but goes round some atoms.", "The cut breaks 6.9 In–S (2.53 Å) bonds per nm², for the two new faces together.", "The slab is bare and stoichiometric. A learned potential (PET-OMat) chose its cut and starting positions, from which r²SCAN+rVV10 relaxed it, with its middle held. A reconstruction may have been missed.", "The remaining notes are on the crystal's structure and ground state.", "The gap in r²SCAN+rVV10 is typically 20 to 30% too narrow, by our tests."], "caution": "Some of these results are doubtful; see the notes after them.", "values": {"surface_energy_J_per_m2": 0.57, "ionisation_energy_eV": 6.06, "electron_affinity_eV": 3.95, "ionisation_energy_hse06_eV": 6.4, "electron_affinity_hse06_eV": 3.7, "gap_at_face_eV": 2.11, "tensile_surface_stress_averaged_over_directions_N_per_m": 0.0, "outer_atoms_move_out_from_slab_middle_A": {"In": -0.51}}, "structure": {"cell": {"a": 7.324, "c": 11.245}, "sites": [["In", "8b", 0, 0.234, 0], ["Se", "4a", 0, 0, 0.6066], ["S", "8b", 0, 0.2499, 0.2194]], "relaxed_in": "r²SCAN+rVV10", "starting_structure": "a calculated one, made by putting other elements into a structure from the Materials Project or the Crystallography Open Database and relaxing it with the learned potential PET-OMat", "slab": {"atoms": 40, "thickness_A": 20.7, "surface_cell": {"a": 7.64, "b": 7.64, "gamma": 94.7}}}, "ground_state": {"method": "r²SCAN+rVV10", "program": "dft", "energy_above_hull_meV_per_atom": 70, "magnetic_order": "none"}, "notes_on_the_results": {"notes": ["Relaxing forms new In–S bonds of 2.60 Å in place of severed ones.", "It moves S atoms by up to 1.3 Å, so the values are of a face that has rearranged, and may no longer end as it was cut."]}, "run_times": {"this_property": ["The learned potential PET-OMat, first guess at the structure, which DFT may not use (10 atoms): 14 s on 4 vCPUs (AMD EPYC).", "The learned potential PET-OMat, screening and relaxations of candidate slabs, 4 runs (at most 128 atoms): from 68 s (1 face) to 4.5 min (12 faces) on 16 vCPUs, summing to 9.5 min.", "r²SCAN+rVV10 relaxation in a fixed cell, 7 runs (cell with vacuum): from 50 s (30 atoms, 6 k-points, 7 steps) to 7.7 min (80 atoms, 15 k-points, 8 steps) on 16 vCPUs (AMD EPYC), summing to 19 min.", "r²SCAN+rVV10 single point, 17 runs: from 24 s (40 atoms, 9 k-points, cell with vacuum) to 12 min (100 atoms, 24 k-points, cell with vacuum) on 16 vCPUs (AMD EPYC), summing to 45 min.", "r²SCAN+rVV10 single point, 9 runs: from 14 s (10 atoms, 45 k-points) to 68 s (30 atoms, 6 k-points, cell with vacuum) on 4 vCPUs (AMD EPYC), summing to 4.7 min.", "r²SCAN+rVV10 single point (80 atoms, 40 k-points, cell with vacuum): 8.1 min on 32 vCPUs (AMD EPYC).", "r²SCAN+rVV10 single point with band energies, 3 runs (cell with vacuum): from 67 s (40 atoms, 9 k-points, bands at 20 k-points) to 12 min (80 atoms, 40 k-points, bands at 17 k-points) on 16 vCPUs (AMD EPYC), summing to 14 min.", "r²SCAN+rVV10 single point with band energies, 2 runs (10 atoms, bands at 1 k-point): 10 s (3×3×3 k-mesh) and 12 s (32 k-points) on 4 vCPUs (AMD EPYC).", "HSE06 single point (10 atoms, 32 k-points): 21 s on 16 vCPUs (Intel Xeon).", "HSE06 single point, 2 runs (30 atoms, 4 k-points, cell with vacuum): 7.5 to 13 min each on 16 vCPUs (AMD EPYC).", "HSE06 single point (60 atoms, 6 k-points, cell with vacuum): 95 min on 32 vCPUs (AMD EPYC).", "Together these used 84 vCPU-hours.", "These runs were for 6 cuts of its faces together."]}}